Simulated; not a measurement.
{"formula": "Hf3Zr2Fe2", "space_group": "C2/m", "property": "surface energy and work function", "of": {"face": "(2 0 -1)", "terminations": ["Hf, with Fe at 0.45 Å beneath it as cut", "2 Zr, with Hf at 1.58 Å beneath it as cut"]}, "method": {"name": "r²SCAN on a slab", "program": "dft", "known_error": "In our r²SCAN tests on four faces of Fe and Ni, work functions were 0.25 to 1.0 eV too low, and Fe's mean surface energy matched measurement; other magnets' are untested."}, "notes": ["The slab was started in the crystal's magnetic order, and no other was tried at the face.", "The surface stress is rough: in our test on one face of a metal, it went from 0.8 to 1.9 N/m with the mesh and the thickness.", "The moments are sizes, for each element's outermost atoms, however deep those lie. Each is within a sphere whose radius is about 0.4 of its atom's shortest bond, so a change in that bond at the face changes the value by that alone.", "The cut breaks 27.6 Hf–Zr (3.22 to 3.41 Å), 7.9 Zr–Fe (2.60 Å) and 3.9 Hf–Hf (3.17 Å) bonds per nm², for the two new faces together.", "The slab's two sides differ, so its energy and stress are their means, and any pair of numbers is in the order of the terminations.", "The slab is bare and stoichiometric. A learned potential (PET-OMat) chose its cut and starting positions, from which r²SCAN relaxed it, with its middle held. A reconstruction may have been missed, and no other thickness was tried.", "The values leave out spin–orbit coupling.", "The remaining notes are on the crystal's structure and ground state.", "r²SCAN puts the magnetic metals Cr, Fe and Co too low in energy beside many of their compounds, so one that has been made can seem unstable, most of all where that element is among its competing phases.", "r²SCAN can give a metal moments that are too large, or that the real one lacks, and can choose the wrong order."], "structure": {"cell": {"a": 10.949, "b": 3.275, "c": 8.273, "beta": 115.11}, "sites": [["Hf", "2a", 0, 0, 0], ["Hf", "4i", 0.1163, 0, 0.4339], ["Zr", "4i", 0.3393, 0, 0.1834], ["Fe", "4i", 0.323, 0, 0.7614]], "relaxed_in": "r²SCAN", "starting_structure": "a calculated one from the Alexandria database", "slab": {"atoms": 14, "thickness_A": 10.6, "surface_cell": {"a": 3.28, "b": 7.92, "gamma": 78.1}}}, "values": {"mean_surface_energy_J_per_m2": 1.81, "work_function_eV": [3.57, 3.63], "mean_tensile_surface_stress_averaged_over_directions_N_per_m": 1.3, "outer_atoms_move_out_from_slab_middle_A": [{"Hf": -0.14}, {"Zr": -0.11}], "moment_within_spheres_of_topmost_atoms_μB": [{"Fe": 1.81}, {"Fe": 1.15}], "their_moment_within_spheres_in_the_crystal_μB": [{"Fe": 1.14}, {"Fe": 1.14}]}, "ground_state": {"method": "r²SCAN", "program": "dft", "energy_above_hull_meV_per_atom": 95, "magnetic_order": "antiferromagnetic"}, "notes_on_the_results": {"notes": ["Another cut of this face gives 1.94 J/m²."]}, "run_times": {"this_property": ["The learned potential PET-OMat, first guess at the structure, which DFT may not use (7 atoms): 9 s on 4 vCPUs (AMD EPYC).", "The learned potential PET-OMat, screening and relaxations of candidate slabs, 3 runs (at most 96 atoms): from 22 s (1 face) to 2.8 min (15 faces) on 16 vCPUs (AMD EPYC), summing to 3.8 min.", "r²SCAN relaxation in a fixed cell, 6 runs (spin-polarised, cell with vacuum): from 3.0 min (14 atoms, 55 k-points, 6 steps) to 27 min (42 atoms, 33 k-points, 12 steps) on 16 vCPUs (Intel Xeon), summing to 51 min.", "r²SCAN single point, 9 runs (spin-polarised): from 3.1 min (14 atoms, 119 k-points, cell with vacuum) to 11 min (42 atoms, 68 k-points, cell with vacuum) on 16 vCPUs, summing to 50 min.", "Together these used 28 vCPU-hours.", "These runs were for 5 cuts of its faces together."]}}